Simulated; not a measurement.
{"formula": "Ti5Ta2Nb5", "space_group": "C2/m", "property": "relaxed structure and formation energy", "method": {"name": "r²SCAN", "program": "dft", "known_error": "On alloys and other crystals with few anions or none in our tests, it missed measured formation enthalpies by 0.05 eV per atom and volumes by 1.5% on average. Its competing phases and elements may have used any of our builds. Put on one zero, their energies agreed within 0.13 meV per atom in nine of ten, but about one magnetic run in fifty ended in another state."}, "notes": ["A learned potential took the relaxation's first steps, and DFT finished it. No distortion of lower symmetry was looked for, except any that an order of spins or orbitals brings, so the crystal may be unstable against one.", "The values with spin–orbit coupling rest on a further run, with no atom moved and the spins started along c. All the others leave it out.", "The hull is built from a list of measured and predicted phases of these elements, in the same method. Most of those were relaxed by a learned potential and then loosely by DFT, which in a few left the potential's cell as it was.", "In our tests the cohesive energies of 22 transition metals missed by 0.4 eV per atom on average, and a compound carries its elements' errors in proportion.", "The states at the Fermi level are averaged over about 0.1 eV.", "A label such as Ti1 counts that element's sites, in the structure's order.", "The formation energy is relative to ω-Ti (lower in r²SCAN than its usual form), bcc Ta and bcc Nb.", "Our list of phases has no other structure of this formula, so none was compared.", "r²SCAN can give a metal moments that are too large, or that the real one lacks, and can choose the wrong order."], "caution": "Some of these results are doubtful; see the notes after them.", "structure": {"cell": {"a": 9.864, "b": 4.61, "c": 9.977, "beta": 110.65}, "sites": [["Ti", "2a", 0, 0, 0], ["Ti", "4i", 0.0841, 0, 0.7561], ["Ti", "4i", 0.1637, 0, 0.5046], ["Ta", "4i", 0.3344, 0, 0.0089], ["Nb", "2d", 0, 0.5, 0.5], ["Nb", "4i", 0.2497, 0, 0.2556], ["Nb", "4i", 0.411, 0, 0.7528]], "relaxed_in": "r²SCAN", "before_relaxation": {"source": "a calculated one from the Alexandria database", "space_group": "C2/m", "cell": {"a": 9.863, "b": 4.643, "c": 9.907, "beta": 110.09}, "sites": [["Ti", "2a", 0, 0, 0], ["Ti", "4i", 0.0865, 0, 0.7571], ["Ti", "4i", 0.1614, 0, 0.5024], ["Ta", "4i", 0.3346, 0, 0.0096], ["Nb", "2d", 0, 0.5, 0.5], ["Nb", "4i", 0.2476, 0, 0.2561], ["Nb", "4i", 0.411, 0, 0.7501]]}}, "values": {"formation_energy_eV_per_atom": 0.041, "energy_above_hull_meV_per_atom": 44, "cohesive_energy_eV_per_atom": 5.92, "band_gap_eV": 0.0, "states_at_fermi_level_per_eV_per_atom": 1.35, "unenhanced_sommerfeld_coefficient_mJ_per_K2_per_mol_of_atoms": 3.19, "density_g_per_cm3": 8.34, "volume_Å3_per_atom": 17.69, "magnetic_order": "antiferromagnetic", "kind_of_order_is_decided_in_this_method": false, "net_moment_μB_per_formula_unit": 0.0, "formation_energy_with_spin_orbit_eV_per_atom": 0.04, "band_gap_with_spin_orbit_eV": 0.0, "states_at_fermi_level_with_spin_orbit_per_eV_per_atom": 1.35, "dimensions_of_bonding": 3, "is_polar": false, "nearest_neighbours_Å": {"Nb–Nb": 2.78, "Ta–Nb": 2.78, "Ti–Nb": 2.8, "Ti–Ti": 2.83}, "neighbours": {"Ti1": "2 Ti at 2.83 Å, 6 Ta (4 at 2.84 and 2 at 3.27 Å) and 6 Nb (2 at 2.85 and 4 at 3.26 Å)", "Ti2": "3 Ti (1 at 2.83, 1 at 2.87 and 1 at 2.88 Å), 3 Ta (1 at 2.84 and 2 at 3.18 Å) and 8 Nb (4 at 2.85 to 2.86 and 4 at 3.24 to 3.32 Å)", "Ti3": "9 Nb at 2.80 to 3.33 Å and 5 Ti at 2.87 to 3.20 Å", "Ta": "5 Nb (3 at 2.78 to 2.91 and 2 at 3.38 Å), 3 Ta (2 at 2.81 and 1 at 3.33 Å) and 6 Ti (3 at 2.84, 2 at 3.18 and 1 at 3.27 Å)", "Nb1": "4 Nb (2 at 2.79 and 2 at 2.95 Å) and 10 Ti (4 at 2.81, 4 at 3.32 and 2 at 3.33 Å)", "Nb2": "4 Nb (2 at 2.78, 1 at 2.79 and 1 at 3.38 Å), 7 Ti at 2.85 to 3.25 Å and 3 Ta (1 at 2.86 and 2 at 3.38 Å)", "Nb3": "4 Nb (2 at 2.78, 1 at 2.95 and 1 at 3.38 Å), 2 Ta at 2.78 and 2.91 Å and 8 Ti (3 at 2.80 to 2.86 and 5 at 3.24 to 3.33 Å)"}, "lowest_mixture_of_other_formulas": [{"formula": "Ti", "share_of_atoms": 0.417}, {"formula": "Ta3Nb13", "space_group": "Amm2", "share_of_atoms": 0.314, "formation_energy_eV_per_atom": -0.003, "structure_is_from": "Alexandria"}, {"formula": "Ta2Nb3", "space_group": "C2/m", "share_of_atoms": 0.27, "formation_energy_eV_per_atom": -0.005, "structure_is_by_analogy": true}], "energy_above_that_mixture_meV_per_atom": 44}, "notes_on_the_results": {"notes": ["The relaxed crystal is itself among the listed phases, one from Alexandria.", "The magnetic order is undecided, since the lowest states are too close to rank with confidence."]}, "run_times": {"relaxation_and_ground_state": ["The learned potential PET-MAD, first guess at the structure, which DFT may not use (12 atoms): 13 s on 4 vCPUs (AMD EPYC).", "r²SCAN single point, 9 runs: from 12 s (12 atoms, 144 k-points, light settings) to 3.4 min (12 atoms, 512 k-points, spin-polarised) on 4 vCPUs, summing to 10 min.", "r²SCAN single point, 2 runs (24 atoms, spin-polarised): 61 s (256 k-points) and 91 s (96 k-points, light settings) on 16 vCPUs.", "r²SCAN relaxation, 4 runs (spin-polarised): from 40 s (12 atoms, 192 k-points, 8 steps) to 3.4 min (24 atoms, 96 k-points, 15 steps) on 16 vCPUs (AMD EPYC), summing to 6.8 min.", "r²SCAN relaxation (12 atoms, 192 k-points, 8 steps): 58 s on 4 vCPUs (Intel Xeon Platinum 8488C).", "r²SCAN relaxation (24 atoms, 256 k-points, spin-polarised, 5 steps): 8 s on one H100 GPU.", "r²SCAN single point, 19 runs (spin-polarised, light settings): from 34 s (12 atoms, 144 k-points) to 15 min (24 atoms, 72 k-points) on 4 vCPUs, summing to 1.9 h.", "r²SCAN single point, 4 runs (24 atoms, spin-polarised, light settings): from 46 s to 5.4 min (both of those: 96 k-points) on 16 vCPUs, summing to 7.9 min.", "r²SCAN single point (24 atoms, 72 k-points, spin-polarised, light settings): 26 s on one H100 GPU.", "r²SCAN single point with band energies (24 atoms, 256 k-points, bands at 168 k-points, spin-polarised): 1.8 min on 16 vCPUs (AMD EPYC).", "r²SCAN single point with density of states (24 atoms, 60 k-points, 480-point k-mesh for the density of states, spin-polarised): 43 s on 16 vCPUs (AMD EPYC).", "r²SCAN+SOC single point with density of states (24 atoms, 60 k-points, 480-point k-mesh for the density of states): 16 min on 16 vCPUs (AMD EPYC).", "Together these used 18 vCPU-hours and 34 s of an H100."]}}